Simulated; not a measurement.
{"formula": "CuScS2", "space_group": "P3m1", "property": "surface energy and band edges", "of": {"face": "(1 0 -1 0)", "terminations": ["CuS, with Sc at 1.08 Å beneath it as cut", "S, with Sc at 1.08 Å beneath it as cut"]}, "method": {"name": "r²SCAN on a slab", "program": "dft"}, "notes": ["The cut breaks 8.9 Cu–S (2.31 Å) and 8.9 Sc–S (2.54 to 2.66 Å) bonds per nm², besides 4.5 Cu–Sc (3.22 Å) contacts, for the two new faces together.", "The slab's two sides differ, so its energy and stress are their means, and any pair of numbers is in the order of the terminations.", "The slab is bare and stoichiometric. A learned potential (PET-OMat) chose its cut.", "The remaining notes are on the crystal's structure and ground state.", "r²SCAN puts Cu's and Ag's filled d levels too high, so such a compound's gap is typically 0.6 to 1.1 eV too narrow, and can close."], "caution": "Some of these results are doubtful; see the notes after them.", "values": {"mean_surface_energy_J_per_m2": null, "ionisation_energy_eV": null, "electron_affinity_eV": null}, "structure": {"cell": {"a": 3.735, "c": 5.997}, "sites": [["Cu", "1a", 0, 0, 0], ["Sc", "1b", "1/3", "2/3", 0.3989], ["S", "1a", 0, 0, 0.6232], ["S", "1c", "2/3", "1/3", 0.1401]], "relaxed_in": "r²SCAN", "starting_structure": "a measured one from the Crystallography Open Database", "slab": {"atoms": 28, "thickness_A": 22.6, "surface_cell": {"a": 3.73, "b": 6.0, "gamma": 90.0}}}, "ground_state": {"method": "r²SCAN", "program": "dft", "energy_above_hull_meV_per_atom": 0, "magnetic_order": "none"}, "notes_on_the_results": {"notes": ["As cut, the slab has an electric field inside, from a polar cut or from charge that passes between its sides, and it wasn't relaxed. Another termination of this face needn't have one. Such a field tilts a slab's levels, and makes its energy depend on its thickness. So its figures are unreliable, and none is given as a value."], "on_the_method": {"known_error": "None applies, since it gives no value."}}, "run_times": {"this_property": ["The learned potential PET-OMat, first guess at the structure, which DFT may not use (4 atoms): 6 s on 4 vCPUs (Intel Xeon).", "The learned potential PET-OMat, screening and relaxations of candidate slabs, 5 runs (at most 128 atoms): from 20 s (1 face) to 1.7 min (12 faces) on 16 vCPUs, summing to 4.5 min.", "r²SCAN single point, 14 runs: from 6 s (4 atoms, 180 k-points) to 78 s (4 atoms, 3,150 k-points) on 4 vCPUs, summing to 6.7 min.", "r²SCAN single point, 15 runs: from 18 s (16 atoms, 225 k-points, cell with vacuum) to 3.5 min (80 atoms, 45 k-points, cell with vacuum) on 16 vCPUs (AMD EPYC), summing to 16 min.", "r²SCAN relaxation in a fixed cell (28 atoms, 10 k-points, cell with vacuum, 4 steps): 74 s on 4 vCPUs (Intel Xeon Platinum 8488C).", "r²SCAN relaxation in a fixed cell, 3 runs (cell with vacuum): from 31 s (40 atoms, 10 k-points, 5 steps) to 1.8 min (80 atoms, 6 k-points, 7 steps) on 16 vCPUs (AMD EPYC), summing to 3.4 min.", "r²SCAN single point with band energies, 2 runs (cell with vacuum): 71 s (40 atoms, 18 k-points, bands at 26 k-points) and 3.1 min (80 atoms, 16 k-points, bands at 15 k-points) on 16 vCPUs (AMD EPYC).", "r²SCAN single point with band energies, 2 runs (4 atoms, bands at 1 k-point): 4 s (144 k-points) and 5 s (243 k-points) on 4 vCPUs (AMD EPYC).", "HSE06 single point with band energies (4 atoms, 243 k-points, bands at 2 k-points): 21 s on 16 vCPUs (Intel Xeon).", "HSE06 single point, 2 runs (cell with vacuum): 8.3 min (28 atoms, 8 k-points) and 77 min (56 atoms, 5 k-points) on 16 vCPUs (AMD EPYC).", "Together these used 31 vCPU-hours.", "These runs were for 6 cuts of its faces together."]}}